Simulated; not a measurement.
{"material": "amorphous Ti₃₉Zr₃₂W₂₉", "nominal_atomic_percent": {"Ti": 39.0, "W": 29.0, "Zr": 32.0}, "how_its_cells_were_made": "The learned potential PET-MAD-S 1.6 cooled 6 melts of about 100 atoms (starting temperature 2100 to 2500 K) at 17 to 50 K/ps, with its pressure corrected to DFT's, to 45% of their starting temperature, and then to 300 K in a few ps. VASP, in r²SCAN at one k-point, without spin, then relaxed each glass's atoms and volume at 0 K. So fast a quench leaves more disorder than a real glass has, and the composition may really crystallise or unmix.", "cell": "Number 3 of 6. One cell's values scatter about the glass's.", "atoms_in_the_cell": {"Ti": 39, "W": 29, "Zr": 32}, "structure": {"method": "A learned potential's quench, relaxed in r²SCAN by VASP.", "cubic_cell_side_angstrom": 12.337, "positions_angstrom": {"Ti": [[2.37, 8.11, 8.77], [0.27, 4.17, 8.59], [10.61, 6.35, 8.29], [9.05, 10.89, 11.29], [1.8, 12.19, 4.95], [2.74, 12.22, 7.53], [4.36, 9.98, 8.4], [0.68, 12.28, 11.76], [4.65, 9.01, 3.5], [7.41, 4.7, 2.56], [5.8, 8.0, 6.59], [5.01, 5.33, 1.06], [9.13, 9.29, 9.03], [6.48, 8.57, 9.53], [2.67, 10.69, 0.62], [12.02, 8.78, 9.07], [1.58, 2.83, 10.87], [11.57, 1.4, 3.86], [6.5, 5.51, 7.17], [6.36, 11.18, 10.43], [9.22, 1.5, 6.0], [5.54, 6.37, 4.11], [7.95, 8.42, 11.84], [10.4, 4.45, 10.28], [6.97, 3.31, 5.16], [0.4, 6.36, 10.09], [1.48, 5.02, 5.6], [10.9, 1.78, 11.02], [7.21, 9.33, 4.78], [2.92, 5.44, 3.39], [2.29, 4.19, 1.1], [10.6, 6.14, 5.41], [10.82, 2.13, 8.38], [0.63, 6.66, 0.88], [9.91, 6.34, 2.47], [0.88, 12.18, 2.28], [1.62, 10.62, 9.65], [1.43, 9.74, 6.51], [11.44, 9.8, 11.6]], "W": [[0.9, 0.95, 9.21], [8.02, 6.2, 4.83], [1.44, 8.58, 11.43], [6.92, 10.25, 7.56], [4.15, 2.91, 11.84], [6.62, 2.51, 7.64], [6.06, 1.65, 10.26], [5.38, 0.18, 8.04], [9.81, 8.48, 4.39], [6.67, 3.12, 0.33], [6.12, 11.49, 3.34], [8.13, 1.0, 11.85], [0.55, 6.98, 7.14], [3.62, 12.14, 2.98], [4.63, 6.78, 8.72], [3.94, 8.91, 10.81], [2.2, 9.9, 3.53], [0.11, 2.22, 1.13], [12.24, 4.53, 12.14], [11.06, 8.8, 6.63], [7.11, 12.31, 5.77], [7.85, 5.52, 12.28], [9.23, 10.65, 6.47], [8.51, 7.71, 6.93], [5.77, 7.02, 11.62], [2.62, 1.3, 0.87], [7.7, 11.23, 1.17], [2.57, 5.37, 8.18], [8.29, 3.17, 10.32]], "Zr": [[5.44, 9.71, 0.65], [3.77, 2.72, 8.69], [10.44, 6.98, 11.71], [9.66, 3.44, 0.8], [11.81, 10.57, 4.32], [0.46, 7.56, 4.14], [10.38, 0.17, 1.18], [2.98, 5.79, 11.04], [11.83, 12.24, 6.7], [11.06, 11.49, 9.3], [8.33, 0.38, 8.68], [5.41, 0.47, 0.65], [11.46, 3.51, 5.97], [0.25, 9.36, 1.68], [7.12, 7.63, 2.19], [12.29, 4.6, 2.92], [4.58, 1.35, 5.45], [4.48, 10.68, 5.68], [3.19, 7.39, 5.81], [8.87, 4.21, 7.29], [9.09, 11.51, 3.85], [3.15, 7.72, 1.41], [2.0, 2.46, 3.63], [1.59, 2.37, 6.81], [3.57, 0.11, 10.53], [5.71, 4.56, 10.14], [4.29, 4.36, 5.93], [4.78, 2.88, 2.64], [8.05, 6.31, 9.56], [9.67, 9.29, 1.66], [9.59, 3.57, 3.9], [7.65, 1.54, 2.72]]}}, "density": {"method": "The volume that VASP's r²SCAN gave after the learned potential's quench.", "known_error": "Against 31 measured amorphous metals it was 3% high on average, and its root-mean-square error in a change was 9%.", "g_per_cm3": 8.95}, "resistivity": {"method": "Calculated by the Kubo–Greenwood formula, in r²SCAN without spin, by our plane-wave PAW DFT code, at 500 eV on a shifted 3×3×3 mesh. The formula's delta function is broadened to a half-width of 0.1 eV at 1/e of its height. The conductivity is averaged over the axes. The structure is VASP's relaxed one, with no thermal motion, so the temperature enters only by the Fermi function. Spin–orbit coupling, localisation beyond the cell, and a real sample's impurities, voids and surfaces are left out.", "known_error": "It narrowly missed our bar on 93 measured amorphous metals with under 40% of Mn, Fe and Co. It was about 10% low on average, and the root-mean-square error of the logarithm was 26% (32% among films), against 53% for one constant. By a split made afterwards, the 71 that are based on transition metals give 21% against 28%, with 83% of clearly different pairs in the right order, where our bar is 85%. All ten that measure over 300 µΩ cm came out at 0.4 to 0.7 of that. Only one of the 93 held nitrogen, and none was a boride or phosphide of an early transition metal.", "cautions": ["Some of these results are doubtful; see the notes after them."], "at_300_k_microohm_cm": 153.0, "at_other_broadenings_microohm_cm": {"0.05 eV": 154.0, "0.2 eV": 149.0, "0.4 eV": 143.0}, "notes_on_the_results": {"cautions": ["In this cell, Bragg reflections are stronger than in most of our glasses, and such partial order can lower the resistivity.", "Among the checked alloys that were calculated at 100 to 200 µΩ cm, one constant did as well as this method (22%), so a small difference from another such alloy may not be real."]}}, "density_of_states": {"method": "Our sums over the same levels, in r²SCAN without spin, by our plane-wave PAW DFT code, each broadened by exp(−x²/s²) with s = 0.15 eV, and counting both spins.", "known_error": "It wasn't checked against measurements. A measured Sommerfeld coefficient is larger than the bare one, by the electrons' coupling to vibrations and spins.", "at_the_fermi_level_per_ev_and_atom": 1.1}, "run_times": ["r²SCAN ground state and Kubo–Greenwood sums in our DFT code (100 atoms): 367 s on 16 vCPUs (AMD EPYC)."]}